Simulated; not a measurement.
{"formula": "Ba3Ag4Al4", "space_group": "I-43m", "property": "electric field gradients and quadrupole couplings", "method": {"name": "r²SCAN", "program": "dft", "known_error": "In our tests on 74 crystals, none a known magnet or with a U, 83 quadrupole couplings lay typically 10% from the measured ones, but small ones can be far off, and in four salts with nearly degenerate d orbitals Fe's Mössbauer splittings were mostly 1.6 to 3 times too large."}, "notes": ["The gradients are for atoms at rest. Vzz is the tensor's principal value of largest size. A coupling is the size of eQVzz/h, for the isotope's tabulated quadrupole moment Q (Stone, IAEA, INDC(NDS)-0833, 2021).", "The gradients are those of the magnetic state, whose order, uneven filling of the orbitals or slight distortion can give a site a gradient or an asymmetry that the structure's symmetry forbids. Where it makes a site's atoms differ, the largest is given. An NQR line leaves out the hyperfine field of that order, which would split it."], "caution": "Some of these results are doubtful; see the notes after them.", "values": {"sites": {"Ba": {"Vzz_1e21_V_per_m2": -14.9, "asymmetry": 0.0, "isotope": "137Ba", "quadrupole_coupling_size_MHz": 85.1, "highest_NQR_line_MHz": 42.5}, "Ag": {"Vzz_1e21_V_per_m2": -8.46, "asymmetry": 0.0}, "Al": {"Vzz_1e21_V_per_m2": -0.27, "asymmetry": 0.0, "Vzz_axis": "along ⟨111⟩ (towards a neighbouring Ag)", "isotope": "27Al", "quadrupole_coupling_size_MHz": 0.963, "highest_NQR_line_MHz": 0.289}}}, "structure": {"cell": {"a": 8.318}, "sites": [["Ba", "6b", 0, 0.5, 0.5], ["Ag", "8c", 0.1923, 0.1923, 0.1923], ["Al", "8c", 0.3757, 0.3757, 0.3757]], "relaxed_in": "r²SCAN", "starting_structure": "a calculated one from the Alexandria database"}, "ground_state": {"method": "r²SCAN", "program": "dft", "energy_above_hull_meV_per_atom": 60, "magnetic_order": "ferromagnetic", "kind_of_order_is_decided_in_this_method": false}, "notes_on_the_results": {"notes": ["Among the atoms of Al, Vzz lies along 4 different directions.", "By Löwdin's projections, Al's p orbital along the axis of Vzz holds 0.81 electrons, and the two across it 0.82 each on average. These counts move charge from anions to cations, so they compare only between sites with like neighbours, and to about 0.03 electron. In our tests an imbalance of under 0.2 electron followed the gradient poorly.", "At Ba and Ag, a coarser mesh of k-points may change the gradient by up to a quarter, or by 0.04 × 10²¹ V/m² where it is small.", "The remaining notes are on the crystal's structure and ground state.", "Another structure of this formula, one built by analogy with a form of Ba₃Pt₄Al₄, in space group Cmcm, lies 46 meV per atom below the crystal.", "DFT often gives a metal weak moments that the real one lacks, so this one's may not be real."]}, "run_times": {"this_property": ["r²SCAN single point with electric field gradients (11 atoms, 9×9×9 k-mesh, spin-polarised): 22 s on 16 vCPUs (AMD EPYC).", "r²SCAN single point with electric field gradients (11 atoms, 7×7×7 k-mesh, spin-polarised): 2.2 min on 4 vCPUs (Intel Xeon).", "r²SCAN single point (11 atoms, 7×7×7 k-mesh, spin-polarised): 1.7 min on 4 vCPUs (Intel Xeon).", "Together these used 21 vCPU-minutes."]}}